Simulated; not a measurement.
{"formula": "Pd3BiSb", "space_group": "C2/m", "property": "electric field gradients and quadrupole couplings", "method": {"name": "r²SCAN", "program": "our DFT code", "known_error": "In our tests on 74 crystals, 83 quadrupole couplings of various elements lay typically 10% from the measured ones, and within 25% four times in five, though small ones can be far off."}, "notes": ["The gradients are for atoms at rest. Vzz is the tensor's principal value of largest size. A coupling is the size of eQVzz/h, for the isotope's tabulated quadrupole moment Q (Stone, IAEA, INDC(NDS)-0833, 2021, and for Bi arXiv:2503.19488). A site's number counts its element's sites in the structure's order. The gradients are calculated with harder PAW data than usual, which can change the gradients at elements other than Bi by about a tenth.", "Spin–orbit coupling is left out, which can move the gradients at and beside Bi and Sb. In our tests it moved some heavy elements' by next to nothing, and Bi's in Bi₂Se₃ by over half."], "caution": "Some of these results are doubtful; see the notes after them.", "values": {"sites": {"Pd1": {"Vzz_1e21_V_per_m2": -1.43, "asymmetry": 0.17, "isotope": "105Pd", "quadrupole_coupling_size_MHz": 22.8, "highest_NQR_line_MHz": 6.81}, "Pd2": {"Vzz_1e21_V_per_m2": -3.62, "asymmetry": 0.81, "isotope": "105Pd", "quadrupole_coupling_size_MHz": 57.8, "highest_NQR_line_MHz": 15.8}, "Bi": {"Vzz_1e21_V_per_m2": -21.7, "asymmetry": 0.77, "Vzz_axis": "at 30° to its shortest bond (to Pd)", "isotope": "209Bi", "quadrupole_coupling_size_MHz": 221, "highest_NQR_line_MHz": 35.0}, "Sb": {"Vzz_1e21_V_per_m2": -19.1, "asymmetry": 0.05, "isotope": "121Sb", "quadrupole_coupling_size_MHz": 251, "highest_NQR_line_MHz": 75.1}}}, "structure": {"cell": {"a": 10.348, "b": 6.011, "c": 6.565, "beta": 106.45}, "sites": [["Pd", "4i", 0.0553, 0, 0.3152], ["Pd", "8j", 0.1872, 0.2556, 0.6756], ["Bi", "4i", 0.4396, 0, 0.7163], ["Sb", "4i", 0.17, 0, -0.0001]], "relaxed_in": "r²SCAN", "starting_structure": "a calculated one from the Alexandria database"}, "ground_state": {"method": "r²SCAN", "program": "our DFT code", "energy_above_hull_meV_per_atom": 83, "magnetic_order": "none"}, "notes_on_the_results": {"notes": ["By Löwdin's projections, Bi's p orbital along the axis of Vzz holds 1.09 electrons, and the two across it 1.01 each on average. These counts move charge from anions to cations, so they compare only between sites with like neighbours, and to about 0.03 electron. In our tests an imbalance of under 0.2 electron followed the gradient poorly.", "The gradient at Pd1 and Pd2 is what is left of large parts that cancel. In our repeats of gradients over 0.3 × 10²¹ V/m² that passed our other checks, our DFT code's and VASP's sizes differed by over a quarter at 3 of 36 sites of Pd and 12 of 55 of Pt.", "At Pd1, Pd2 and Sb, a coarser mesh of k-points may change the gradient by up to a quarter, or by 0.04 × 10²¹ V/m² where it is small.", "Where the asymmetry is near 1, Vzz's sign and axis say little."]}, "run_times": {"this_property": ["Our DFT code, r²SCAN single point with electric field gradients, 2 runs (10 atoms, 800 eV cutoff): 34 s (960 k-points) and 3.0 min (1,944 k-points) on 16 vCPUs.", "Our DFT code, r²SCAN single point (10 atoms, 480 k-points): 13 s on 16 vCPUs (AMD EPYC).", "Together these used 60 vCPU-minutes."]}}